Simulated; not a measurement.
{"series": "Ions by the loss of OMe from Si(OMe)X2, in the gas", "what_changes": "the ligand X", "about": "These values are gathered from the members' own records, and the series may have further members that aren't given here. A pair of members is compared in the methods that have both. The methods disagree on it if two put it in opposite orders, each by more than any stated margin, and it's otherwise too close to tell if one is within that margin. Signs are counted likewise. A percentage is null where the mean size is within the margin. Agreement between methods doesn't show that they're right.", "quantities": [{"quantity": "the threshold at 0 K of dissociative attachment, with the electron on what is lost, in eV", "methods_and_checks": ["A threshold is the least energy that an electron has to bring for the parts at rest, with no barrier or resonance calculated, and a negative one means that the step gives out energy. Single points in PySCF, in a triple-zeta basis with diffuse functions (quadruple zeta for CCSD(T)), on ωB97X-D3(BJ) structures, with a shared spin–orbit shift and, unless the value is vertical, zero-point energy. A member may never have been made. Each ion has the lowest form that any start reached. Other isomers weren't searched for, and may lie lower. Thresholds of attachment aren't checked against measurements."], "members": [{"member": "e⁻ + SiH2(OMe) → SiH2 + OCH3⁻ (X = H)", "ωB97M-V": 2.09, "PBE0-D3(BJ)": 2.34, "r²SCAN-D4": 2.45, "B2GP-PLYP-D3(BJ)": 2.3, "CCSD(T)": 2.18}, {"member": "e⁻ + SiMe2(OMe) → SiMe2 + OCH3⁻ (X = Me)", "ωB97M-V": 2.13, "PBE0-D3(BJ)": 2.37, "r²SCAN-D4": 2.46, "B2GP-PLYP-D3(BJ)": 2.33, "CCSD(T)": 2.23}, {"member": "e⁻ + SiF2(OMe) → SiF2 + OCH3⁻ (X = F)", "ωB97M-V": 1.15, "PBE0-D3(BJ)": 1.45, "r²SCAN-D4": 1.59, "B2GP-PLYP-D3(BJ)": 1.42, "CCSD(T)": 1.34}, {"member": "e⁻ + SiCl2(OMe) → SiCl2 + OCH3⁻ (X = Cl)", "ωB97M-V": 1.38, "PBE0-D3(BJ)": 1.62, "r²SCAN-D4": 1.73, "B2GP-PLYP-D3(BJ)": 1.6, "CCSD(T)": 1.52}, {"member": "e⁻ + Si(NMe2)2(OMe) → Si(NMe2)2 + OCH3⁻ (X = NMe2, dimethylamido)", "ωB97M-V": 1.27, "PBE0-D3(BJ)": 1.48, "r²SCAN-D4": 1.56, "B2GP-PLYP-D3(BJ)": 1.44, "CCSD(T)": 1.38}, {"member": "e⁻ + Si(OH)2(OMe) → Si(OH)2 + OCH3⁻ (X = OH, hydroxo)", "ωB97M-V": 1.16, "PBE0-D3(BJ)": 1.43, "r²SCAN-D4": 1.54, "B2GP-PLYP-D3(BJ)": 1.39, "CCSD(T)": 1.32}], "agreement": {"margin": 0.05, "all methods": {"on_each_member's_sign": {"agree": 6, "disagree": 0}, "on_each_pair's_order": {"agree": 11, "disagree": 0, "too_close_to_tell": 4}}, "PBE0-D3(BJ) against ωB97M-V": {"on_each_member's_sign": {"agree": 6, "disagree": 0}, "on_each_pair's_order": {"agree": 11, "disagree": 0, "too_close_to_tell": 4}, "mean_difference": 0.252, "mean_absolute_difference_as_percent_of_the_mean_size": 16.4, "mean_absolute_difference_in_changes_between_members_as_percent_of_their_mean_size": 7.1}, "r²SCAN-D4 against ωB97M-V": {"on_each_member's_sign": {"agree": 6, "disagree": 0}, "on_each_pair's_order": {"agree": 11, "disagree": 0, "too_close_to_tell": 4}, "mean_difference": 0.358, "mean_absolute_difference_as_percent_of_the_mean_size": 23.4, "mean_absolute_difference_in_changes_between_members_as_percent_of_their_mean_size": 11.7}, "B2GP-PLYP-D3(BJ) against ωB97M-V": {"on_each_member's_sign": {"agree": 6, "disagree": 0}, "on_each_pair's_order": {"agree": 11, "disagree": 0, "too_close_to_tell": 4}, "mean_difference": 0.217, "mean_absolute_difference_as_percent_of_the_mean_size": 14.2, "mean_absolute_difference_in_changes_between_members_as_percent_of_their_mean_size": 7.7}, "CCSD(T) against ωB97M-V": {"on_each_member's_sign": {"agree": 6, "disagree": 0}, "on_each_pair's_order": {"agree": 12, "disagree": 0, "too_close_to_tell": 3}, "mean_difference": 0.132, "mean_absolute_difference_as_percent_of_the_mean_size": 8.6, "mean_absolute_difference_in_changes_between_members_as_percent_of_their_mean_size": 9.1}}}, {"quantity": "the threshold at 0 K of dissociative ionisation, in eV", "methods_and_checks": ["A threshold is the least energy that an electron has to bring for the parts at rest, with no barrier or resonance calculated, and a negative one means that the step gives out energy. Single points in PySCF, in a triple-zeta basis with diffuse functions (quadruple zeta for CCSD(T)), on ωB97X-D3(BJ) structures, with a shared spin–orbit shift and, unless the value is vertical, zero-point energy. A member may never have been made. Each ion has the lowest form that any start reached. Other isomers weren't searched for, and may lie lower. The check that follows covers only the members that are marked as within it. On 16 measured thresholds of dissociative ionisation (of halomethanes, three hydrides and three carbonyls), ωB97M-V is off by a mean of 0.25 eV (2.1%), which passes the limit of 3% that was set beforehand, as do its trends."], "members": [{"member": "e⁻ + SiH2(OMe) → SiH2⁺ + OCH3 + 2 e⁻ (X = H)", "ωB97M-V": 12.6, "PBE0-D3(BJ)": 12.65, "r²SCAN-D4": 12.7, "B2GP-PLYP-D3(BJ)": 12.7, "CCSD(T)": 12.83}, {"member": "e⁻ + SiMe2(OMe) → SiMe2⁺ + OCH3 + 2 e⁻ (X = Me)", "ωB97M-V": 11.33, "PBE0-D3(BJ)": 11.31, "r²SCAN-D4": 11.33, "B2GP-PLYP-D3(BJ)": 11.46, "CCSD(T)": 11.62}, {"member": "e⁻ + SiF2(OMe) → SiF2⁺ + OCH3 + 2 e⁻ (X = F)", "ωB97M-V": 13.4, "PBE0-D3(BJ)": 13.44, "r²SCAN-D4": 13.42, "B2GP-PLYP-D3(BJ)": 13.55, "CCSD(T)": 13.65}, {"member": "e⁻ + SiCl2(OMe) → SiCl2⁺ + OCH3 + 2 e⁻ (X = Cl)", "ωB97M-V": 12.47, "PBE0-D3(BJ)": 12.46, "r²SCAN-D4": 12.44, "B2GP-PLYP-D3(BJ)": 12.6, "CCSD(T)": 12.69}, {"member": "e⁻ + Si(NMe2)2(OMe) → Si(NMe2)2⁺ + OCH3 + 2 e⁻ (X = NMe2, dimethylamido)", "ωB97M-V": 10.29, "PBE0-D3(BJ)": 10.2, "r²SCAN-D4": 10.18, "B2GP-PLYP-D3(BJ)": 10.31, "CCSD(T)": 10.45}, {"member": "e⁻ + Si(OH)2(OMe) → Si(OH)2⁺ + OCH3 + 2 e⁻ (X = OH, hydroxo)", "ωB97M-V": 11.74, "PBE0-D3(BJ)": 11.75, "r²SCAN-D4": 11.72, "B2GP-PLYP-D3(BJ)": 11.88, "CCSD(T)": 12.0}], "agreement": {"margin": 0.05, "all methods": {"on_each_member's_sign": {"agree": 6, "disagree": 0}, "on_each_pair's_order": {"agree": 15, "disagree": 0}}, "PBE0-D3(BJ) against ωB97M-V": {"on_each_member's_sign": {"agree": 6, "disagree": 0}, "on_each_pair's_order": {"agree": 15, "disagree": 0}, "mean_difference": -0.00333, "mean_absolute_difference_as_percent_of_the_mean_size": 0.3, "mean_absolute_difference_in_changes_between_members_as_percent_of_their_mean_size": 4.5}, "r²SCAN-D4 against ωB97M-V": {"on_each_member's_sign": {"agree": 6, "disagree": 0}, "on_each_pair's_order": {"agree": 15, "disagree": 0}, "mean_difference": -0.00667, "mean_absolute_difference_as_percent_of_the_mean_size": 0.4, "mean_absolute_difference_in_changes_between_members_as_percent_of_their_mean_size": 6.1}, "B2GP-PLYP-D3(BJ) against ωB97M-V": {"on_each_member's_sign": {"agree": 6, "disagree": 0}, "on_each_pair's_order": {"agree": 15, "disagree": 0}, "mean_difference": 0.112, "mean_absolute_difference_as_percent_of_the_mean_size": 0.9, "mean_absolute_difference_in_changes_between_members_as_percent_of_their_mean_size": 3.8}, "CCSD(T) against ωB97M-V": {"on_each_member's_sign": {"agree": 6, "disagree": 0}, "on_each_pair's_order": {"agree": 15, "disagree": 0}, "mean_difference": 0.235, "mean_absolute_difference_as_percent_of_the_mean_size": 2.0, "mean_absolute_difference_in_changes_between_members_as_percent_of_their_mean_size": 3.9}}}, {"quantity": "the threshold at 0 K of dissociative attachment, with the electron on what remains, in eV", "methods_and_checks": ["A threshold is the least energy that an electron has to bring for the parts at rest, with no barrier or resonance calculated, and a negative one means that the step gives out energy. Single points in PySCF, in a triple-zeta basis with diffuse functions (quadruple zeta for CCSD(T)), on ωB97X-D3(BJ) structures, with a shared spin–orbit shift and, unless the value is vertical, zero-point energy. A member may never have been made. Each ion has the lowest form that any start reached. Other isomers weren't searched for, and may lie lower. Thresholds of attachment aren't checked against measurements."], "members": [{"member": "e⁻ + SiH2(OMe) → SiH2⁻ + OCH3 (X = H)", "ωB97M-V": 2.58, "PBE0-D3(BJ)": 2.47, "r²SCAN-D4": 2.46, "B2GP-PLYP-D3(BJ)": 2.78, "CCSD(T)": 2.65}, {"member": "e⁻ + SiMe2(OMe) → SiMe2⁻ + OCH3 (X = Me)", "ωB97M-V": 3.27, "PBE0-D3(BJ)": 3.19, "r²SCAN-D4": 3.19, "B2GP-PLYP-D3(BJ)": 3.41, "CCSD(T)": 3.33}, {"member": "e⁻ + SiF2(OMe) → SiF2⁻ + OCH3 (X = F)", "ωB97M-V": 2.41, "PBE0-D3(BJ)": 2.38, "r²SCAN-D4": 2.47, "B2GP-PLYP-D3(BJ)": 2.65, "CCSD(T)": 2.63}, {"member": "e⁻ + SiCl2(OMe) → SiCl2⁻ + OCH3 (X = Cl)", "ωB97M-V": 1.77, "PBE0-D3(BJ)": 1.7, "r²SCAN-D4": 1.77, "B2GP-PLYP-D3(BJ)": 1.93, "CCSD(T)": 1.9}], "agreement": {"margin": 0.05, "all methods": {"on_each_member's_sign": {"agree": 4, "disagree": 0}, "on_each_pair's_order": {"agree": 5, "disagree": 0, "too_close_to_tell": 1}}, "PBE0-D3(BJ) against ωB97M-V": {"on_each_member's_sign": {"agree": 4, "disagree": 0}, "on_each_pair's_order": {"agree": 6, "disagree": 0}, "mean_difference": -0.0725, "mean_absolute_difference_as_percent_of_the_mean_size": 2.9, "mean_absolute_difference_in_changes_between_members_as_percent_of_their_mean_size": 5.4}, "r²SCAN-D4 against ωB97M-V": {"on_each_member's_sign": {"agree": 4, "disagree": 0}, "on_each_pair's_order": {"agree": 5, "disagree": 0, "too_close_to_tell": 1}, "mean_difference": -0.035, "mean_absolute_difference_as_percent_of_the_mean_size": 2.6, "mean_absolute_difference_in_changes_between_members_as_percent_of_their_mean_size": 13.3}, "B2GP-PLYP-D3(BJ) against ωB97M-V": {"on_each_member's_sign": {"agree": 4, "disagree": 0}, "on_each_pair's_order": {"agree": 6, "disagree": 0}, "mean_difference": 0.185, "mean_absolute_difference_as_percent_of_the_mean_size": 7.4, "mean_absolute_difference_in_changes_between_members_as_percent_of_their_mean_size": 7.3}, "CCSD(T) against ωB97M-V": {"on_each_member's_sign": {"agree": 4, "disagree": 0}, "on_each_pair's_order": {"agree": 5, "disagree": 0, "too_close_to_tell": 1}, "mean_difference": 0.12, "mean_absolute_difference_as_percent_of_the_mean_size": 4.8, "mean_absolute_difference_in_changes_between_members_as_percent_of_their_mean_size": 11.6}}}]}